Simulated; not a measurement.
{"formula": "Sr3Au2Ga3", "space_group": "Cmcm", "property": "relaxed structure and formation energy", "method": {"name": "r²SCAN", "program": "our DFT code", "known_error": "On alloys and other crystals with few anions or none in our tests, it missed measured formation enthalpies by 0.05 eV per atom and volumes by 1.5% on average. Its competing phases and elements may have used any of our builds. Put on one zero, their energies agreed within 0.13 meV per atom in nine of ten, but about one magnetic run in fifty ended in another state."}, "notes": ["The values with spin–orbit coupling rest on a further run, with no atom moved. All the others leave it out. In our tests on six compounds, our DFT code and VASP differed by 0.01 eV per atom on average in the coupling's effect on the formation energy.", "The hull is built from a list of measured and predicted phases of these elements, in the same method. Most of those were relaxed by a learned potential and then loosely by DFT, which in a few left the potential's cell as it was.", "In our tests the cohesive energies of 22 transition metals missed by 0.4 eV per atom on average, and a compound carries its elements' errors in proportion.", "The states at the Fermi level are averaged over about 0.1 eV.", "A label such as Sr1 counts that element's sites, in the structure's order.", "The formation energy is relative to fcc Sr (ferromagnetic in r²SCAN, unlike the real metal; the moments lower that metal by about 8 meV per Sr atom), fcc Au and α-Ga.", "Our list of phases has no other structure of this formula, so none was compared."], "values": {"formation_energy_eV_per_atom": -0.64, "energy_above_hull_meV_per_atom": 64, "cohesive_energy_eV_per_atom": 3.23, "band_gap_eV": 0.0, "states_at_fermi_level_per_eV_per_atom": 0.73, "unenhanced_sommerfeld_coefficient_mJ_per_K2_per_mol_of_atoms": 1.73, "density_g_per_cm3": 6.67, "volume_Å3_per_atom": 26.95, "magnetic_order": "none", "formation_energy_with_spin_orbit_eV_per_atom": -0.652, "band_gap_with_spin_orbit_eV": 0.0, "states_at_fermi_level_with_spin_orbit_per_eV_per_atom": 0.72, "dimensions_of_bonding": 3, "is_polar": false, "nearest_neighbours_Å": {"Ga–Ga": 2.45, "Au–Ga": 2.63, "Sr–Ga": 3.24, "Sr–Au": 3.26}, "neighbours": {"Sr1": "5 Ga (2 at 3.24, 2 at 3.33 and 1 at 3.38 Å), 4 Au at 3.26 Å and 6 Sr at 4.22 Å", "Sr2": "4 Au (2 at 3.33, 1 at 3.43 and 1 at 3.47 Å), 7 Ga at 3.34 to 3.53 Å and 3 Sr at 4.22 Å", "Au": "3 Ga (2 at 2.63 and 1 at 2.66 Å) and 6 Sr at 3.26 to 3.47 Å", "Ga1": "2 Au at 2.66 Å (110° apart) and 7 Sr (2 at 3.33, 1 at 3.38 and 4 at 3.53 Å)", "Ga2": "1 Ga at 2.45 Å, 2 Au at 2.63 Å and 6 Sr at 3.24 to 3.47 Å"}, "lowest_mixture_of_other_formulas": [{"formula": "SrGa2", "space_group": "P6/mmm", "share_of_atoms": 0.375, "formation_energy_eV_per_atom": -0.602, "structure_is_from": "the Materials Project"}, {"formula": "SrAuGa", "space_group": "Imm2", "share_of_atoms": 0.375, "formation_energy_eV_per_atom": -0.726, "structure_is_from": "OQMD"}, {"formula": "SrAu", "space_group": "P2_1/m", "share_of_atoms": 0.25, "formation_energy_eV_per_atom": -0.822, "structure_is_from": "the Materials Project"}], "energy_above_that_mixture_meV_per_atom": 64}, "structure": {"cell": {"a": 4.495, "b": 11.662, "c": 16.448}, "sites": [["Sr", "4c", 0, 0.0674, 0.25], ["Sr", "8f", 0, 0.3546, 0.0934], ["Au", "8f", 0, 0.3535, 0.6175], ["Ga", "4c", 0, 0.7776, 0.25], ["Ga", "8f", 0, 0.0739, 0.0531]], "relaxed_in": "r²SCAN", "before_relaxation": {"source": "a calculated one from the Alexandria database", "space_group": "Cmcm", "cell": {"a": 4.604, "b": 11.595, "c": 16.422}, "sites": [["Sr", "4c", 0, 0.0801, 0.25], ["Sr", "8f", 0, 0.3625, 0.0954], ["Au", "8f", 0, 0.3448, 0.6148], ["Ga", "4c", 0, 0.7902, 0.25], ["Ga", "8f", 0, 0.0801, 0.0519]]}}, "notes_on_the_results": {"notes": ["DFT reaches this structure both by itself and after a learned potential has taken the relaxation's first steps. No distortion of lower symmetry was looked for, except any that an order of spins or orbitals brings, so the crystal may be unstable against one.", "No moments survive from a start with parallel spins. The first, coarse run had moments, which died in the relaxation."]}, "run_times": {"relaxation_and_ground_state": ["The learned potential PET-MAD, first guess at the structure, which DFT may not use (16 atoms): 21 s on 4 vCPUs (AMD EPYC).", "Our DFT code, r²SCAN single point, 3 runs (16 atoms): from 16 s (96 k-points, light settings) to 65 s (24 k-points, spin-polarised) on 4 vCPUs (Intel Xeon), summing to 2.0 min.", "Our DFT code, r²SCAN single point, 2 runs (16 atoms): 14 s (96 k-points, spin-polarised, light settings) and 37 s (216 k-points) on 16 vCPUs.", "Our DFT code, r²SCAN relaxation, 3 runs (16 atoms, 4 steps): from 9 s (40 k-points) to 38 s (120 k-points, spin-polarised) on 16 vCPUs (AMD EPYC), summing to 72 s.", "Our DFT code, r²SCAN single point with band energies (16 atoms, 120 k-points, bands at 112 k-points): 24 s on 16 vCPUs (AMD EPYC).", "Our DFT code, r²SCAN single point with density of states (16 atoms, 54 k-points, 432-point k-mesh for the density of states): 23 s on 16 vCPUs (AMD EPYC).", "Our DFT code, r²SCAN+SOC single point with density of states (16 atoms, 54 k-points, 432-point k-mesh for the density of states): 63 s on 16 vCPUs (AMD EPYC).", "Together these used 71 vCPU-minutes."]}}